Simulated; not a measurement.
{"formula": "Ag3AuF8", "space_group": "C222", "property": "magnetic ground state among collinear orders", "method": {"name": "r²SCAN", "program": "dft", "known_error": "On oxides and halides that come out as metals without a U in our tests, it told rightly whether a magnet has a net moment or is an antiferromagnet in 25 of 44, and gave moments to 32 of 38 that have no magnetic order. Its competing phases and elements may have used any of our builds. Put on one zero, their energies agreed within 0.13 meV per atom in nine of ten, but about one magnetic run in fifty ended in another state."}, "notes": ["The moments are spins alone, and a site's is that within a sphere whose radius is about 0.4 of its atom's shortest bond.", "A label such as Ag1 counts that element's sites, in the structure's order.", "The values with spin–orbit coupling rest on a further run, with no atom moved and the spins started along c. All the others leave it out.", "Without a U, r²SCAN can turn an insulating oxide or halide with moments into a metal.", "r²SCAN can give a metal moments that are too large, or that the real one lacks, and can choose the wrong order."], "caution": "Some of these results are doubtful; see the notes after them.", "values": {"magnetic_order": "antiferromagnetic", "kind_of_order_is_decided_in_this_method": true, "net_moment_μB_per_formula_unit": 0.0, "site_moments_μB": {"Ag1": [0.33, -0.33], "Ag2": [0.13, -0.13], "F1": [0.1, -0.1]}, "with_spin_orbit": {"sizes_of_spin_moments_μB": {"Ag": {"from": 0.12, "to": 0.33}}}, "without_it_on_the_same_k_points": {"sizes_of_spin_moments_μB": {"Ag": {"from": 0.12, "to": 0.33}}}, "list_of_orders": [{"order": "the ground state's order (spins opposed in none of the Ag1–Ag1 pairs at 5.41 Å, none at 6.27 Å and all at 6.57 Å)", "energy_meV_per_magnetic_atom": -6.4}, {"order": "spins opposed in all of the Ag1–Ag1 pairs at 5.41 Å, half at 6.27 Å and all at 6.57 Å", "energy_meV_per_magnetic_atom": -4.4}, {"order": "parallel spins", "energy_meV_per_magnetic_atom": 0}, {"order": "spins opposed in none of the Ag1–Ag1 pairs at 5.41 Å, all at 6.27 Å and none at 6.57 Å", "energy_meV_per_magnetic_atom": 0.7}]}, "structure": {"cell": {"a": 5.413, "b": 11.318, "c": 6.567}, "sites": [["Ag", "2a", 0, 0, 0], ["Ag", "4k", 0.25, 0.25, 0.7465], ["Au", "2d", 0, 0, 0.5], ["F", "4g", 0, 0.195, 0], ["F", "4h", 0, 0.2399, 0.5], ["F", "8l", 0.2511, 0.4958, 0.7112]], "relaxed_in": "r²SCAN", "starting_structure": "a calculated one from the Alexandria database"}, "ground_state": {"method": "r²SCAN", "program": "dft", "energy_above_hull_meV_per_atom": 116}, "notes_on_the_results": {"notes": ["By their coarse meshes of k-points, the list's energies can be several meV off.", "Spins are parallel out to 6.27 Å, and opposed in all of the Ag1–Ag1 pairs at 6.57 Å and in all at 8.51 Å. The spins form alternating (001) layers, 6.6 Å apart.", "This is the lowest state found from ten collinear starts. The list's distances and energies, per magnetic atom, are from rougher runs with fewer k-points, on the structure relaxed from parallel spins. With the full k-points, and relaxed only where that promised a gain, this state lies 4.2 meV per magnetic atom below parallel spins. Relaxing this order promised next to no gain, so its structure is the one to which the parallel start relaxed. The list leaves out further states, from +2.5 up. The atoms that count as magnetic here are 1/3 of the Ag."]}}